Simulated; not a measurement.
{"series": "Capture at the levels of Zn_Ga–Zn_Ga in β-Ga₂O₃", "what_changes": "the charge", "about": "These values are gathered from the members' own records, and the series may have further members that aren't given here. A pair of members is compared in the methods that have both. The methods disagree on it if two put it in opposite orders, each by more than any stated margin, and it's otherwise too close to tell if one is within that margin. Signs are counted likewise. A percentage is null where the mean size is within the margin. Agreement between methods doesn't show that they're right.", "quantities": [{"quantity": "the level above the valence band, in eV", "methods_and_checks": ["DFT, in supercells of 120 to 224 sites, with the screened hybrid HSE06, r²SCAN with 1/ε∞ of exact exchange (DD-r²SCAN), the middle-range hybrid HISS and plain r²SCAN. Each has its own band edges and its own curves, along the line between the two charges' minima. A small v is a vacancy. HSE06's levels passed their lab check, missing 55 measured ones, mostly in Si, Ge and GaN, by 0.13 eV on average (10% of the gap), while HISS's and r²SCAN's failed it. HSE06's differences within a host missed by 0.14 eV, nearly their own mean size, its only three in oxides were about 0.4 eV too shallow, and no gate oxide or silicon nitride was checked."], "members": [{"member": "(+1/0)", "note": "It lies on site 1 of Ga's 2 kinds (4 O at a mean 1.84 Å in the crystal) and site 1 of Ga's 2 kinds (4 O at a mean 1.84 Å in the crystal).", "DD-r²SCAN": 1.66, "HISS": 1.43}, {"member": "(0/-1)", "note": "It lies on site 1 of Ga's 2 kinds (4 O at a mean 1.84 Å in the crystal) and site 1 of Ga's 2 kinds (4 O at a mean 1.84 Å in the crystal). Its own record has further notes.", "HSE06": 1.29, "DD-r²SCAN": 1.7, "HISS": 1.82, "r²SCAN": 0.14}]}, {"quantity": "the mean of the two charges' relaxation energies, in eV", "methods_and_checks": ["DFT, in supercells of 120 to 224 sites, with the screened hybrid HSE06, r²SCAN with 1/ε∞ of exact exchange (DD-r²SCAN), the middle-range hybrid HISS and plain r²SCAN. Each has its own band edges and its own curves, along the line between the two charges' minima. A small v is a vacancy. These missed their lab check: 20 in HSE06, mostly in GaN, were too large by 0.17 eV on average (53% of their mean), as an offset and not a factor, though changes within a host were good to 28%."], "members": [{"member": "(+1/0)", "note": "It lies on site 1 of Ga's 2 kinds (4 O at a mean 1.84 Å in the crystal) and site 1 of Ga's 2 kinds (4 O at a mean 1.84 Å in the crystal). r²SCAN's rests on an extended curve.", "HSE06": 1.3, "DD-r²SCAN": 1.43, "HISS": 1.52, "r²SCAN": 0.99}, {"member": "(0/-1)", "note": "It lies on site 1 of Ga's 2 kinds (4 O at a mean 1.84 Å in the crystal) and site 1 of Ga's 2 kinds (4 O at a mean 1.84 Å in the crystal). Its own record has further notes. HSE06's, DD-r²SCAN's, HISS's and r²SCAN's rest on an extended curve.", "HSE06": 3.18, "DD-r²SCAN": 3.54, "HISS": 3.95}]}, {"quantity": "the classical barrier to capturing an electron, in eV, where the level is in the gap and the curves give one under 2.5", "methods_and_checks": ["DFT, in supercells of 120 to 224 sites, with the screened hybrid HSE06, r²SCAN with 1/ε∞ of exact exchange (DD-r²SCAN), the middle-range hybrid HISS and plain r²SCAN. Each has its own band edges and its own curves, along the line between the two charges' minima. A small v is a vacancy. These missed their lab check: half of 16 in HSE06 were 0.12 to 2.3 eV where the measured activation energy is under 0.09, so a high one doesn't show that the real capture is slow."], "members": [{"member": "(+1/0)", "note": "It lies on site 1 of Ga's 2 kinds (4 O at a mean 1.84 Å in the crystal) and site 1 of Ga's 2 kinds (4 O at a mean 1.84 Å in the crystal)."}, {"member": "(0/-1)", "note": "It lies on site 1 of Ga's 2 kinds (4 O at a mean 1.84 Å in the crystal) and site 1 of Ga's 2 kinds (4 O at a mean 1.84 Å in the crystal). Its own record has further notes. HSE06's is 0.0 to 0.1, by where the extension begins. DD-r²SCAN's and r²SCAN's rest on an extended curve.", "DD-r²SCAN": 0.04, "r²SCAN": 0.07}]}, {"quantity": "the classical barrier to capturing a hole, in eV, where the level is in the gap and the curves give one under 2.5", "methods_and_checks": ["DFT, in supercells of 120 to 224 sites, with the screened hybrid HSE06, r²SCAN with 1/ε∞ of exact exchange (DD-r²SCAN), the middle-range hybrid HISS and plain r²SCAN. Each has its own band edges and its own curves, along the line between the two charges' minima. A small v is a vacancy. These missed their lab check: half of 16 in HSE06 were 0.12 to 2.3 eV where the measured activation energy is under 0.09, so a high one doesn't show that the real capture is slow."], "members": [{"member": "(+1/0)", "note": "It lies on site 1 of Ga's 2 kinds (4 O at a mean 1.84 Å in the crystal) and site 1 of Ga's 2 kinds (4 O at a mean 1.84 Å in the crystal). r²SCAN's rests on an extended curve.", "HSE06": 0.0, "DD-r²SCAN": 0.07, "HISS": 0.01, "r²SCAN": 0.07}, {"member": "(0/-1)", "note": "It lies on site 1 of Ga's 2 kinds (4 O at a mean 1.84 Å in the crystal) and site 1 of Ga's 2 kinds (4 O at a mean 1.84 Å in the crystal). Its own record has further notes. r²SCAN's rests on an extended curve."}]}]}